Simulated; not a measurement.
{"formula": "CaMn2Bi2", "space_group": "P-3m1", "property": "band gap and magnetic moments under pressure", "method": {"name": "r²SCAN+rVV10, from cells of slightly less and more volume with the shape and atoms relaxed, at 0 K", "program": "dft", "known_error": "In our tests of r²SCAN on nine mostly stiff crystals without moments, the gap's dE/d ln V was on average 1.0 eV from the measured one and its dE/dP 7 meV per GPa, though a soft crystal's error per GPa can be many times that, and those tests say nothing of a magnet's slopes."}, "notes": ["The remaining notes are on the crystal's structure and ground state.", "The ground state's two gaps alone don't show whether spin–orbit coupling has inverted the bands.", "Without spin–orbit coupling, the gap in r²SCAN+rVV10 of a compound of Pb, Bi or Po can be far wider than the real one, as it is in PbTe and Bi₂Te₃.", "With spin–orbit coupling a gap in r²SCAN+rVV10 is usually too narrow, unless the bands are inverted, so it needn't be nearer the real one than the gap without.", "r²SCAN+rVV10 can choose the wrong magnetic order, or give one to a crystal that really has none."], "caution": "Some of these results are doubtful; see the notes after them.", "structure": {"cell": {"a": 4.596, "c": 7.561}, "sites": [["Ca", "1a", 0, 0, 0], ["Mn", "2d", "1/3", "2/3", 0.3834], ["Bi", "2d", "1/3", "2/3", 0.7519]], "relaxed_in": "r²SCAN+rVV10", "starting_structure": "a calculated one from the Materials Project"}, "values": {"gap_slope_with_pressure_meV_per_GPa": -40.1, "gap_slope_with_log_volume_eV": 1.75, "least_direct_gap_slope_with_log_volume_eV": -3.33, "log_moment_slope_with_log_volume": 0.2, "hydrostatic_bulk_modulus_GPa": 43.6}, "measured": ["The measured bulk modulus is 38.6 GPa, at 296 K, by x-ray diffraction under pressure, on a single crystal (Gui et al., arXiv:1907.07203, 2019).", "A bulk modulus that is fitted to volumes under pressure depends on how fast the fit lets it rise with pressure, and can be off by several per cent. At room temperature it also tends to lie below its value at 0 K.", "Measured: bulk modulus 38.6 GPa (trigonal La2O3-type, single crystal, 296 K, single-crystal XRD compression curve)."], "ground_state": {"method": "r²SCAN+rVV10", "program": "dft", "energy_above_hull_meV_per_atom": 8, "band_gap_eV": 0.46, "band_gap_with_spin_orbit_eV": 0.1, "magnetic_order": "antiferromagnetic"}, "notes_on_the_results": {"notes": ["With 2% less and more volume (steps of 0.02 in ln V), and the shape and atoms relaxed, in the same magnetic order, the pressure changes by +0.91 and −0.84 GPa, which is a bulk modulus of 43.6 GPa. Each 1% of volume changes a by 0.33% and c by 0.35%.", "The r²SCAN+rVV10 gap changes by −36 meV when squeezed and by +34 meV when stretched, so dE/d ln V is 1.75 eV and dE/dP is −40.1 meV per GPa.", "The least direct gap changes by +65 meV when squeezed and by −68 meV when stretched, so its dE/d ln V is −3.33 eV and its dE/dP is 76.3 meV per GPa.", "The integral of the spin density's size, which is 1.90 μB per atom, changes by −0.41% when squeezed and by +0.40% when stretched, so d ln m/d ln V is 0.20.", "Spin–orbit coupling more than halves the gap in r²SCAN+rVV10, so these values, which leave it out, may be far off."]}, "run_times": {"this_property": ["r²SCAN+rVV10 relaxation in a fixed cell, 5 runs (5 atoms, 320 k-points, spin-polarised): from 8 s to 24 s (both of those: 1 step) on 16 vCPUs, summing to 73 s.", "r²SCAN+rVV10 single point with band energies, 3 runs (5 atoms, 320 k-points, bands at 46 k-points, spin-polarised): 26 to 47 s each on 4 vCPUs (Intel Xeon), summing to 1.7 min.", "Together these used 26 vCPU-minutes."]}}